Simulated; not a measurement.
{"formula": "Pt3Al2", "space_group": "P-3m1", "property": "orbital make-up of the electronic states", "method": {"name": "r²SCAN, with Löwdin's projections of the states", "program": "our DFT code", "known_error": "In our tests on 61 crystals, our DFT code and VASP agreed within 0.05 eV on a centre and 1 point on a share nine times in ten, but another choice of orbitals often changes a share by 10 to 60% of itself, and typically moves a centre by 0.1 eV, or by 0.3 for an early metal's d and 0.7 for a metal's p."}, "notes": ["Our DFT code projects the states on free atoms' orbitals, made orthogonal by Löwdin's method, and our own script averages over energy, so counts and shares are approximate.", "A shell's centre is the mean energy of the middle 80% of its filled states, over all its element's atoms, and its marks are the means around their 10% and 90% points. Its count includes its share of the bonds, so a formally empty shell has one too.", "Energies are from the Fermi level, and states are counted down to −12 eV, or −17 for Al 3p. A shell may have gaps between its marks, so its centre is a mean and needn't be a level. Weight in a distant band can pull a mark far out, and the centre too.", "Densities of states are of both spins, and are converged to about 5%, except beside narrow peaks and in dips. Those at the Fermi level are averaged over about 0.1 eV, so beside a steep edge they take in its tail.", "The rest of the states lies in shells that aren't named, such as most elements' outer s, or in no orbital, as between the atoms. Most metals' empty p shells aren't projected on, so their neighbours' counts and shares take in part of that weight.", "These states are calculated without spin–orbit coupling, which would split Pt 5d."], "caution": "The crystal's structure or ground state is in some doubt; see the notes after the results.", "values": {"filled_shells": {"Pt 5d": {"electrons_per_atom": 9.1, "centre_eV": -4.19, "lower_mark_eV": -6.4, "upper_mark_eV": -2.3}, "Al 3p": {"electrons_per_atom": 2.2, "centre_eV": -5.0, "lower_mark_eV": -8.6, "upper_mark_eV": -1.3}}, "states_at_the_fermi_level_per_eV_per_atom": 0.6, "mean_states_per_eV_per_atom_in_ranges_from_the_fermi_level": {"−1.5 to 0 eV": 0.23, "−0.3 to 0 eV": 0.32, "0 to 0.3 eV": 0.52, "0 to 1.5 eV": 0.38}, "shares_at_the_fermi_level_percent": {"Pt 5d": 59, "Al 3p": 24, "the rest": 18}, "states_at_the_fermi_level_per_eV_per_atom_of_its_element": {"Pt 5d": 0.59, "Al 3p": 0.36}}, "structure": {"cell": {"a": 4.155, "c": 5.182}, "sites": [["Pt", "1a", 0, 0, 0], ["Pt", "2d", "1/3", "2/3", 0.3316], ["Al", "2d", "1/3", "2/3", 0.8163]], "relaxed_in": "r²SCAN", "starting_structure": "a calculated one from the Alexandria database"}, "ground_state": {"method": "r²SCAN", "program": "our DFT code", "energy_above_hull_meV_per_atom": 70, "magnetic_order": "none"}, "notes_on_the_results": {"notes": ["Within 1.5 eV of the Fermi level the density of states, per eV and atom and averaged over about 0.1 eV, is highest (0.61) at +0.05 eV. It stays above half of that from −0.13 to +1.48 eV. Within 1.5 eV of the Fermi level it is lowest (0.13) at −0.80 eV.", "The remaining notes are on the crystal's structure and ground state.", "Another structure of this formula, one built by analogy with a form of Pt₃In₂, in space group P6_3/mmc, lies 7 meV per atom below the crystal."]}, "run_times": {"this_property": ["Our DFT code, r²SCAN single point with density of states (5 atoms, 700 k-points, 4,212-point k-mesh for the density of states): 18 s on 4 vCPUs (AMD EPYC)."]}}